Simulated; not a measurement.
{"formula": "CdGa2Se4", "space_group": "I-4", "property": "spin–orbit splittings at the band edges", "method": {"name": "r²SCAN with spin–orbit coupling", "program": "dft", "known_error": "In our tests on 11 semiconductors with no atom heavier than tellurium, r²SCAN's split-off energies were typically 5% under the measured ones (in Carrier and Wei, arXiv:cond-mat/0403409), while its gaps are usually too narrow, and its spin splittings have had only one test against measurement (Sakano et al., arXiv:1205.3005)."}, "notes": ["The bands, and so the gap, were made self-consistent with spin–orbit coupling, with no atom moved.", "The remaining notes are on the crystal's structure and ground state.", "The gap in r²SCAN+rVV10 is typically 20 to 30% too narrow, by our tests."], "caution": "The crystal's structure or ground state is in some doubt; see the notes after the results.", "structure": {"cell": {"a": 5.764, "c": 10.745}, "sites": [["Cd", "2a", 0, 0, 0], ["Ga", "2b", 0, 0, 0.5], ["Ga", "2c", 0, 0.5, 0.25], ["Se", "8g", 0.2399, 0.2251, 0.3611]], "relaxed_in": "r²SCAN+rVV10", "starting_structure": "a measured one from the Crystallography Open Database"}, "values": {"r²SCAN_gap_without_the_coupling_eV": 2.0, "r²SCAN_gap_with_the_coupling_eV": 1.87, "valence_top_at": "Γ", "conduction_bottom_at": "Γ", "valence_split_off_energy_eV": 0.39, "valence_spin_splitting_meV": 0, "valence_spin_splitting_coefficient_α_eV_Å": "under 0.05", "conduction_spin_splitting_meV": 0, "conduction_spin_splitting_coefficient_α_eV_Å": "under 0.05"}, "measured": ["The measured band gap is 2.43 eV, at an unstated temperature, taken here to be of the form with space group I-4 (quoted by Kim et al., Scientific Data, 2020).", "A measured gap includes the effects of vibrations and of spin–orbit coupling, which usually narrow it, and an optical one is lower again by the exciton's binding. Where the gap is indirect, a value that isn't said to be direct or indirect may be the lowest direct gap.", "Measured: band gap 2.43 eV (defect chalcopyrite, 298 K)."], "ground_state": {"method": "r²SCAN+rVV10", "program": "dft", "energy_above_hull_meV_per_atom": 0, "magnetic_order": "none"}, "notes_on_the_results": {"notes": ["Without the coupling, the valence edge at Γ has three levels within 117 meV. With it, the second pair of levels there lies 76 meV lower than the first, and the third 436 meV lower. That fits one threefold level which the crystal field has split, with a split-off energy of 385 meV, though the levels' orbitals weren't examined.", "Without the coupling, the conduction edge isn't a threefold level that lies clear of the other bands, so it gets no split-off energy.", "Spins at the valence edge: the band's two branches lie within 1 meV of each other. Near Γ they have no splitting that is linear in k, or one with a coefficient under 0.05 eV Å. The fit gives about 0.019, which is too small to be resolved here.", "Spins at the conduction edge: the band's two branches lie within 1 meV of each other. Near Γ they have no splitting that is linear in k, or one with a coefficient under 0.05 eV Å. The fit gives about 0.037, which is too small to be resolved here.", "The remaining notes are on the crystal's structure and ground state.", "Only estimates put some other structures of this formula higher, so one may still be lower. They rest partly on a stored DFT result in the DFT code's r²SCAN+D4, shifted by a fit to the scale of the DFT code's r²SCAN+rVV10, and partly on a structure that a learned potential relaxed, and DFT didn't."]}, "run_times": {"this_property": ["r²SCAN single point, 2 runs (7 atoms): 7 s (4×4×4 k-mesh) and 13 s (245 k-points) on 4 vCPUs (AMD EPYC).", "r²SCAN single point with band energies, 2 runs (7 atoms, 4×4×4 k-mesh): 8 s (bands at 3 k-points) and 12 s (bands at 62 k-points) on 4 vCPUs (AMD EPYC).", "r²SCAN+SOC single point with band energies (7 atoms, 4×4×4 k-mesh, with a search for the band edges over many further k-points): 20 s on 16 vCPUs (AMD EPYC).", "Together these used 8.0 vCPU-minutes."]}}